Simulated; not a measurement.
{"formula": "TbMoO4F", "space_group": "P2_1/c", "property": "dielectric response", "method": {"name": "r²SCAN perturbation theory, at 0 K", "program": "our DFT code", "known_error": "In our tests against measurements, in r²SCAN, electronic permittivities under 5, in transition metals' compounds, were typically 10% off (4 crystals), and static ones under 20 were 4% off (85, mostly measured at room temperature); in oxides with 4f in the core, three electronic ones were within 7% and four static ones under 30 were 1 to 22% off."}, "notes": ["The indices and the reflectance, at normal incidence, hold well below the gap and above the vibrations, and the polarisability is by Clausius and Mossotti's relation. A single permittivity is a mean over directions, and the single index and the reflectance follow from the mean electronic permittivity. The principal indices are listed lowest first, and the birefringence is their spread.", "Tensors have x along a and y in the plane of a and b, and a Born tensor is that of the atom at its site's listed position, with a row for each direction of the field. An element's sites are numbered in the structure's order.", "The listed frequencies are harmonic, at Γ and transverse, with each degenerate set given once. Stability away from Γ wasn't calculated.", "The remaining notes are on the crystal's structure and ground state.", "Tb is calculated as trivalent, with its 4f electrons held in the core, so their moment and levels are left out. Its PAW file is pslibrary's, regenerated with an added f projector that was set by agreement with VASP.", "Tb's filled 4f level can really lie above the anions' bands, and narrow the gap greatly.", "The gap in r²SCAN is usually too narrow, unless a real 4f level lies inside it."], "structure": {"cell": {"a": 5.217, "b": 12.321, "c": 6.674, "beta": 113.07}, "sites": [["Tb", "4e", 0.1386, 0.0516, 0.3], ["Mo", "4e", 0.422, 0.1432, 0.8706], ["O", "4e", 0.1931, 0.0657, 0.9614], ["O", "4e", 0.264, 0.6535, 0.4079], ["O", "4e", 0.3079, 0.2242, 0.2935], ["O", "4e", 0.495, 0.0693, 0.6644], ["F", "4e", 0.0453, 0.5987, 0.9622]], "relaxed_in": "r²SCAN", "starting_structure": "a calculated one from the Materials Project"}, "values": {"static_permittivity": 9.83, "electronic_permittivity": 3.49, "ionic_permittivity": 6.34, "refractive_index": 1.87, "principal_refractive_indices": [1.848, 1.859, 1.895], "birefringence": 0.048, "reflectance_below_the_gap": 0.092, "electronic_polarisability_Å3_per_formula_unit": 10.7, "static_permittivity_tensor": [[10.4, 0, 1.3], [0, 8.7, 0], [1.3, 0, 10.4]], "electronic_permittivity_tensor": [[3.42, 0, -0.01], [0, 3.59, 0], [-0.01, 0, 3.45]], "born_charges_e": [{"site": "Tb", "mean": 4.46, "tensor": [[4.45, 0.02, -0.15], [0.52, 4.48, 0.03], [0, -0.05, 4.44]]}, {"site": "Mo", "mean": 4.34, "tensor": [[4.1, -0.04, 0.08], [-0.18, 4.62, 0], [-0.06, -0.15, 4.3]]}, {"site": "O1", "mean": -2.04, "tensor": [[-2.63, -1.13, 0.62], [-1.19, -1.85, 0.09], [0.65, 0.36, -1.63]]}, {"site": "O2", "mean": -1.59, "tensor": [[-1.84, -0.23, -1.34], [-0.13, -0.82, -0.05], [-1.29, -0.24, -2.12]]}, {"site": "O3", "mean": -1.84, "tensor": [[-0.9, -0.9, -0.08], [-0.87, -3.64, -0.59], [-0.13, -0.77, -0.97]]}, {"site": "O4", "mean": -1.99, "tensor": [[-1.82, 0.98, 0.68], [0.92, -1.71, -0.79], [0.59, -0.88, -2.43]]}, {"site": "F", "mean": -1.34, "tensor": [[-1.36, 0.19, 0.18], [0.25, -1.08, -0.07], [0.24, -0.03, -1.59]]}], "infrared_active_frequencies_cm-1": [47, 56, 105, 107, 114, 136, 143, 151, 159, 161, 167, 195, 206, 207, 230, 240, 243, 283, 288, 288, 311, 321, 339, 350, 365, 374, 381, 420, 421, 467, 471, 733, 734, 768, 818, 865, 917, 951, 958], "permittivity_that_each_adds": [0.01, 0.0, 0.08, 0.02, 0.61, 0.07, 0.88, 0.01, 1.24, 0.39, 0.37, 0.34, 0.09, 0.03, 0.24, 0.1, 0.04, 0.04, 0.01, 0.15, 0.07, 0.21, 0.0, 0.08, 0.07, 0.0, 0.02, 0.1, 0.01, 0.04, 0.05, 0.39, 0.0, 0.25, 0.04, 0.17, 0.1, 0.02, 0.02], "other_optical_frequencies_cm-1": [82, 92, 97, 102, 109, 122, 125, 127, 142, 145, 159, 162, 167, 177, 195, 206, 219, 232, 239, 240, 294, 295, 317, 317, 327, 347, 360, 373, 386, 393, 420, 420, 429, 434, 769, 770, 812, 820, 868, 943, 957, 994], "highest_polar_longitudinal_frequency_cm-1": 995}, "ground_state": {"method": "r²SCAN", "program": "our DFT code", "energy_above_hull_meV_per_atom": 0, "magnetic_order_without_4f_moments": "none"}, "notes_on_the_results": {"notes": ["Of the 6.34 that the ions add to the mean permittivity, 1.24 comes from the vibration at 159 cm⁻¹ (kinetic energy 40% Tb, 32% Mo and 25% O), 0.88 from that at 143 cm⁻¹ (37% Tb, 37% O and 24% Mo) and 0.61 from that at 114 cm⁻¹ (52% F, 26% Tb, 12% Mo and 11% O). The polar vibrations' mean frequency, weighted by what each adds and taken over inverse squares, is 177 cm⁻¹. That leaves out those under 107 cm⁻¹, which together add only 0.09.", "The lowest optical vibration's kinetic energy is 52% Tb, 27% Mo and 15% O, and the highest one's 86% O and 14% Mo.", "The structure's symmetry forbids piezoelectricity."]}, "run_times": {"this_property": ["Our DFT code, r²SCAN DFPT Γ-point phonons, permittivity and Born charges with their ground state (28 atoms, 24 k-points): 26 min on 16 vCPUs (Intel Xeon)."]}}